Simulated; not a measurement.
{"formula": "ScCr2Al4", "space_group": "I4/mmm", "property": "electric field gradients and quadrupole couplings", "method": {"name": "r²SCAN", "program": "dft", "known_error": "In our tests on 74 crystals, none a known magnet or with a U, 83 quadrupole couplings lay typically 10% from the measured ones, but small ones can be far off, and in four salts with nearly degenerate d orbitals Fe's Mössbauer splittings were mostly 1.6 to 3 times too large."}, "notes": ["The gradients are for atoms at rest. Vzz is the tensor's principal value of largest size. A coupling is the size of eQVzz/h, for the isotope's tabulated quadrupole moment Q (Stone, IAEA, INDC(NDS)-0833, 2021).", "The gradients are those of the magnetic state, whose order, uneven filling of the orbitals or slight distortion can give a site a gradient or an asymmetry that the structure's symmetry forbids. Where it makes a site's atoms differ, the largest is given. An NQR line leaves out the hyperfine field of that order, which would split it.", "The remaining notes are on the crystal's structure and ground state.", "r²SCAN puts the magnetic metals Cr, Fe and Co too low in energy beside many of their compounds, so one that has been made can seem unstable, most of all where that element is among its competing phases.", "r²SCAN can give a metal moments that are too large, or that the real one lacks, and can choose the wrong order."], "caution": "Some of these results are doubtful; see the notes after them.", "values": {"sites": {"Sc": {"Vzz_1e21_V_per_m2": 1.2, "asymmetry": 0.0, "isotope": "45Sc", "quadrupole_coupling_size_MHz": 6.36, "highest_NQR_line_MHz": 1.36}, "Cr": {"Vzz_1e21_V_per_m2": -2.88, "asymmetry": 0.0, "isotope": "53Cr", "quadrupole_coupling_size_MHz": 10.5, "highest_NQR_line_MHz": 5.23}, "Al": {"Vzz_1e21_V_per_m2": -1.15, "asymmetry": 0.14, "Vzz_axis": "at right angles to c", "isotope": "27Al", "quadrupole_coupling_size_MHz": 4.09, "highest_NQR_line_MHz": 1.22}}}, "structure": {"cell": {"a": 6.64, "c": 5.097}, "sites": [["Sc", "2a", 0, 0, 0], ["Cr", "4d", 0, 0.5, 0.25], ["Al", "8h", 0.3038, 0.3038, 0]], "relaxed_in": "r²SCAN", "starting_structure": "a calculated one from the Alexandria database"}, "ground_state": {"method": "r²SCAN", "program": "dft", "energy_above_hull_meV_per_atom": 65, "magnetic_order": "ferrimagnetic"}, "notes_on_the_results": {"notes": ["Among the atoms of Al, Vzz lies along 2 different directions.", "By Löwdin's projections, Al's p orbital along the axis of Vzz holds 0.87 electrons, and the two across it 0.79 each on average. These counts move charge from anions to cations, so they compare only between sites with like neighbours, and to about 0.03 electron. In our tests an imbalance of under 0.2 electron followed the gradient poorly.", "At Sc and Cr, a coarser mesh of k-points may change the gradient by up to a quarter, or by 0.04 × 10²¹ V/m² where it is small."]}, "run_times": {"this_property": ["r²SCAN single point with electric field gradients, 2 runs (14 atoms, spin-polarised): 28 s (384 k-points) and 50 s (800 k-points) on 16 vCPUs (AMD EPYC).", "r²SCAN single point (14 atoms, 384 k-points, spin-polarised): 33 s on 16 vCPUs (AMD EPYC).", "Together these used 30 vCPU-minutes."]}}